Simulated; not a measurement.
{"formula": "Ca6Si6O17(OH)2", "space_group": "P-1", "property": "Bader charges", "method": {"name": "r²SCAN, with Bader's analysis of the density", "program": "our DFT code", "known_error": "In our tests on over 100 crystals, our DFT code's and VASP's mean charges of an element differed by 0.01 e in the median, and by about 0.3 e at most, in perchlorates, where our DFT code's match a calculation with all the electrons."}, "notes": ["Sites are numbered by element in the order of the structure's list, and are given only where an element's atoms differ by 0.05 e or more.", "A Bader charge is not an oxidation state: in a salt it's usually smaller, and in an alloy it also counts how the atoms share the space.", "Our own script averages the atoms' charges, and gives any maximum of the density on a bond between two like atoms of a non-metal or metalloid to those atoms.", "The remaining notes are on the crystal's structure and ground state.", "The gap in r²SCAN is typically 20 to 30% too narrow, by our tests."], "values": {"mean_charges_e": {"Ca": 1.64, "H": 0.58, "Si": 3.33, "O": -1.63}, "charges_of_unlike_sites_e": {"O1": -1.71, "O2": -1.63, "O3": -1.63, "O4": -1.63, "O5": -1.63, "O6": -1.62, "O7": -1.37, "O8": -1.71, "O9": -1.7, "O10": -1.7}, "mean_basin_volumes_Å3": {"Ca": 12.3, "H": 2.7, "Si": 2.8, "O": 17.8}}, "structure": {"cell": {"a": 7.036, "b": 7.362, "c": 8.705, "alpha": 102.19, "beta": 90.49, "gamma": 90.06}, "sites": [["Ca", "1a", 0, 0, 0], ["Ca", "1c", 0, 0.5, 0], ["Ca", "2i", 0.1539, 0.343, 0.3583], ["Ca", "2i", 0.1565, 0.8387, 0.3661], ["H", "2i", 0.3606, 0.5497, 0.1878], ["Si", "2i", 0.2678, 0.2174, 0.7111], ["Si", "2i", 0.2691, 0.6377, 0.712], ["Si", "2i", 0.4452, 0.0451, 0.1825], ["O", "1d", 0.5, 0, 0], ["O", "2i", 0.1165, 0.7132, 0.8466], ["O", "2i", 0.117, 0.2094, 0.8467], ["O", "2i", 0.1681, 0.1394, 0.5421], ["O", "2i", 0.1693, 0.6327, 0.5434], ["O", "2i", 0.2209, 0.0495, 0.2036], ["O", "2i", 0.2245, 0.5526, 0.2007], ["O", "2i", 0.3441, 0.43, 0.7212], ["O", "2i", 0.4702, 0.11, 0.7277], ["O", "2i", 0.4717, 0.7531, 0.7294]], "relaxed_in": "r²SCAN", "starting_structure": "a calculated one from the Materials Project"}, "ground_state": {"method": "r²SCAN", "program": "our DFT code", "energy_above_hull_meV_per_atom": 4, "magnetic_order": "none"}, "run_times": {"this_property": ["Our DFT code, r²SCAN single point with Bader charges (33 atoms, 90 k-points): 39 s on 16 vCPUs (Intel Xeon)."]}}